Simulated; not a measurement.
{"formula": "GdPt", "space_group": "Pnma", "property": "electric field gradients and quadrupole couplings", "method": {"name": "r²SCAN", "program": "dft", "known_error": "These runs use the DFT code's usual PAW data, as the ground state did."}, "notes": ["The gradients are for atoms at rest. Vzz is the tensor's principal value of largest size. A coupling is the size of eQVzz/h, for the isotope's tabulated quadrupole moment Q (Stone, IAEA, INDC(NDS)-0833, 2021).", "Spin–orbit coupling is left out, which can move the gradients at and beside Gd and Pt. In our tests it moved some heavy elements' by next to nothing, and Bi's in Bi₂Se₃ by over half.", "The gradient at Gd is less sure than the known error says: in our tests on three metals, Gd's was 0.4 to 1.6 times the measured one.", "We haven't compared a gradient at Pt with measurement, so the known error doesn't cover it.", "The gradients are those of the magnetic state, whose order, uneven filling of the orbitals or slight distortion can give a site a gradient or an asymmetry that the structure's symmetry forbids. Where it makes a site's atoms differ, the largest is given. An NQR line leaves out the hyperfine field of that order, which would split it.", "The remaining notes are on the crystal's structure and ground state.", "r²SCAN can choose the wrong magnetic order in a metal."], "caution": "Some of these results are doubtful; see the notes after them.", "values": {"sites": {"Gd": {"Vzz_1e21_V_per_m2": 7.44, "asymmetry": 0.82, "isotope": "155Gd", "quadrupole_coupling_size_MHz": 228, "highest_NQR_line_MHz": 126}, "Pt": {"Vzz_1e21_V_per_m2": 15.2, "asymmetry": 0.9, "Vzz_axis": "at 88° to its shortest bond (to Gd)"}}}, "structure": {"cell": {"a": 7.174, "b": 4.492, "c": 5.612}, "sites": [["Gd", "4c", 0.1824, 0.25, 0.1408], ["Pt", "4c", 0.0442, 0.25, 0.6548]], "relaxed_in": "r²SCAN", "starting_structure": "a measured one from the Crystallography Open Database"}, "ground_state": {"method": "r²SCAN", "program": "dft", "energy_above_hull_meV_per_atom": 0, "magnetic_order": "ferromagnetic"}, "notes_on_the_results": {"notes": ["By Löwdin's projections in the DFT code, Pt's d orbitals hold 9.04 electrons, and dxy + dx²−y² − (dxz + dyz)/2 − dz² is −0.04, with z along the axis of Vzz. These counts move charge from anions to cations, so they compare only between sites with like neighbours, and to about 0.03 electron. A positive imbalance makes Vzz more positive, but uneven p orbitals, which aren't counted, often outweigh it.", "The gradient at Pt is what is left of large parts that cancel.", "At Gd, a coarser mesh of k-points may change the gradient by up to a quarter, or by 0.04 × 10²¹ V/m² where it is small.", "Where the asymmetry is near 1, Vzz's sign and axis say little."]}, "run_times": {"this_property": ["r²SCAN single point with electric field gradients (8 atoms, 2,080 k-points, spin-polarised): 2.6 min on 16 vCPUs (Intel Xeon).", "r²SCAN single point with electric field gradients on a coarser k-mesh as a check (8 atoms, 960 k-points, spin-polarised): 1.8 min on 16 vCPUs (Intel Xeon).", "r²SCAN single point (8 atoms, 480 k-points, spin-polarised): 42 s on 16 vCPUs (AMD EPYC).", "Together these used 82 vCPU-minutes."]}}